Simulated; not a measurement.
{"formula": "Ca4AuInN2", "space_group": "Amm2", "property": "optical response and colour of a metal", "method": {"name": "r²SCAN", "program": "dft", "known_error": "In our tests on 21 metals, its reflectance near 633 nm missed the measured one by 4 percentage points in the median, but by 19 to 28 in copper, TiN and AuAl₂, and in an earlier test by 38 in VN."}, "notes": ["The spectrum is that of independent particles, without local fields or spin–orbit coupling. The free electrons' damping isn't calculated, but taken as 0.1 eV. The transitions between bands are smeared by 0.1 eV, and their lifetimes, which would smooth peaks and dips, are left out.", "A reflectance is a flat surface's at normal incidence, and the colour is that of its mirror reflection in daylight. They and ε are means over polarisations. The film is free-standing and has that mean ε, and the sunlight is AM1.5G. The sphere is far smaller than the wavelength, and a value for a range is a mean over photon energy. The dip is the lowest clear local minimum from 390 to 750 nm, and its place is only rough.", "The lowest plasmon is taken as the first energy at which ε₁ rises through zero with an ε₂ under 2, or under 5 if that zero is sharp. The strongest peak of energy loss can lie far higher."], "values": {"unscreened_plasma_energy_of_free_electrons_eV": 2.18, "least_unscreened_plasma_energy_over_polarisations_eV": 0.49, "polarisation_of_plasmon_and_onset": "along b", "lowest_plasmon_eV": 5.22, "interband_onset_eV": null, "reflectance_percent": {"450 nm": 40, "550 nm": 35, "633 nm": 37, "650 nm": 38}, "permittivity_at_633_nm": {"ε1": 3.3, "ε2": 8.9}, "dip_in_reflectance": {"wavelength_nm": 580, "reflectance_percent": 34}, "interband_ε2": {"0.5 eV": 24, "0.75 eV": 17, "1 eV": 16, "1.25 eV": 12, "1.5 eV": 11, "2 eV": 8.8, "3 eV": 6.9, "5 eV": 3.8}, "colour_CIELAB": {"L*": 67, "a*": 1, "b*": -5, "C*": 5}, "sunlight_absorbed_by_an_opaque_piece_percent": 56, "daylight_through_a_10_nm_film_percent": 44, "width_of_hyperbolic_range_eV": 0.39, "absorption_of_a_small_sphere_in_water_um2_per_um3": {"400 to 700 nm": 22, "700 to 1350 nm": 8.7}, "mean_interband_ε2_from_800_to_2500_nm": 15}, "structure": {"cell": {"a": 4.957, "b": 3.532, "c": 19.15}, "sites": [["Ca", "2a", 0, 0, 0], ["Ca", "2a", 0, 0, 0.1682], ["Ca", "2b", 0.5, 0, 0.3961], ["Ca", "2b", 0.5, 0, 0.565], ["Au", "2a", 0, 0, 0.814], ["In", "2b", 0.5, 0, 0.7492], ["N", "2a", 0, 0, 0.5855], ["N", "2b", 0.5, 0, 0.979]], "relaxed_in": "r²SCAN", "starting_structure": "a calculated one from the Open Quantum Materials Database"}, "ground_state": {"method": "r²SCAN", "program": "dft", "energy_above_hull_meV_per_atom": 30, "magnetic_order": "none"}, "notes_on_the_results": {"notes": ["The free electrons' plasma energy is 2.18 eV (2.2 along a, 3.0 along b and 0.5 along c). The plasmon is given for light polarised along b, where the crystal conducts best. That polarisation's ε₁ first rises through zero at 1.99 eV, but with an ε₂ of 4.5 that is too damped to count as a plasmon. With such a loss a zero counts only if its width is under a fifth of its energy, and this one's width is 1.23 eV. The lowest zero that is sharp, or has little loss, is the plasmon at 5.22 eV. By axis, the lowest plasmons are: none under 8 eV (a zero at 0.42 eV is too damped) along a, 5.22 eV (a zero at 1.99 eV is too damped) along b and none under 8 eV (a zero at 4.45 eV is too damped) along c.", "Up to 8 eV, the mean ε₂ of the transitions between bands has local peaks of 12 at 2.6 eV and 3.7 at 7.4 eV. For light polarised along b, the ε₂ of the transitions between bands is already over 1 at 0.3 eV, the lowest energy that is looked at, so no onset is given. A clear window, in which it stays under 1 just above the plasmon, is looked for only where the plasmon lies under 5 eV.", "At 633 nm, by axis, ε is 1.6 + 13i along a, −0.20 + 4.7i along b and 8.5 + 9.1i along c. Depending on the polarisation, it reflects 44% along a, 31% along b and 35% along c, a contrast of 13 points.", "Between 0.5 and 5 eV, a small sphere of it in water absorbs with its most prominent peak at 1.82 eV, where its cross-section for each volume is 19 μm² per μm³ and ε is −1.7 + 4.9i for the polarisation that absorbs most. By 5 eV that cross-section has risen further, to 87. The sphere's plasmon needs ε₁ near −3.5 and a small ε₂.", "From 0.65 eV to 1.04 eV the crystal is hyperbolic: ε₁ is negative for one polarisation and positive for another, and in both larger in size than ε₂. The loss matters least at 0.88 eV, where ε is 17 + 39i along a, −21 + 9.4i along b and 14 + 5.2i along c. Its lower end is set by the negative ε₁, and just beyond it ε is −44 + 45i along b. Its upper end is set by the negative ε₁, and just beyond it ε is −6.3 + 6.9i along b."]}, "run_times": {"this_property": ["r²SCAN single point with independent-particle optics (8 atoms, 384 k-points, 192-point k-mesh for the optics, 111 bands, k·p interpolation between the k-points): 1.8 min on 4 vCPUs (AMD EPYC)."]}}